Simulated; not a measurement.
{"formula": "MnNb3Te6", "space_group": "P6_322", "property": "electric field gradients and quadrupole couplings", "method": {"name": "r²SCAN+rVV10", "program": "dft", "known_error": "In our tests on 74 crystals, none a known magnet or with a U, 83 quadrupole couplings lay typically 10% from the measured ones, but small ones can be far off, and in four salts with nearly degenerate d orbitals Fe's Mössbauer splittings were mostly 1.6 to 3 times too large."}, "notes": ["The gradients are for atoms at rest. Vzz is the tensor's principal value of largest size. A coupling is the size of eQVzz/h, for the isotope's tabulated quadrupole moment Q (Stone, IAEA, INDC(NDS)-0833, 2021). A site's number counts its element's sites in the structure's order.", "Spin–orbit coupling is left out, which can move the gradients at and beside Te. In our tests it moved some heavy elements' by next to nothing, and Bi's in Bi₂Se₃ by over half.", "The gradients are those of the magnetic state, whose order, uneven filling of the orbitals or slight distortion can give a site a gradient or an asymmetry that the structure's symmetry forbids. Where it makes a site's atoms differ, the largest is given. An NQR line leaves out the hyperfine field of that order, which would split it.", "The remaining notes are on the crystal's structure and ground state.", "r²SCAN+rVV10 can give a metal moments that are too large, or that the real one lacks, and can choose the wrong order."], "caution": "Some of these results are doubtful; see the notes after them.", "structure": {"cell": {"a": 6.503, "c": 13.838}, "sites": [["Mn", "2c", "1/3", "2/3", 0.25], ["Nb", "2a", 0, 0, 0], ["Nb", "4f", "1/3", "2/3", 0.003], ["Te", "12i", 0.0107, 0.335, 0.6286]], "relaxed_in": "r²SCAN+rVV10", "starting_structure": "a guess, made by putting other elements into another crystal's structure, and relaxing or resizing it with learned potentials"}, "values": {"sites": {"Mn": {"Vzz_1e21_V_per_m2": -2.17, "asymmetry": 0.03, "isotope": "55Mn", "quadrupole_coupling_size_MHz": 17.3, "highest_NQR_line_MHz": 5.2}, "Nb1": {"Vzz_1e21_V_per_m2": -4.99, "asymmetry": 0.01, "Vzz_axis": "along c", "isotope": "93Nb", "quadrupole_coupling_size_MHz": 38.6, "highest_NQR_line_MHz": 6.44}, "Nb2": {"Vzz_1e21_V_per_m2": -4.76, "asymmetry": 0.02, "Vzz_axis": "along c", "isotope": "93Nb", "quadrupole_coupling_size_MHz": 36.8, "highest_NQR_line_MHz": 6.14}, "Te": {"Vzz_1e21_V_per_m2": -8.73, "asymmetry": 0.85}}}, "ground_state": {"method": "r²SCAN+rVV10", "program": "dft", "energy_above_hull_meV_per_atom": 10, "magnetic_order": "antiferromagnetic"}, "notes_on_the_results": {"notes": ["By Löwdin's projections, Nb1's d orbitals hold 4.43 electrons, and dxy + dx²−y² − (dxz + dyz)/2 − dz² is −0.03, with z along the axis of Vzz; Nb2's d orbitals hold 4.41 electrons, and dxy + dx²−y² − (dxz + dyz)/2 − dz² is −0.05, with z along the axis of Vzz. These counts move charge from anions to cations, so they compare only between sites with like neighbours, and to about 0.03 electron. A positive imbalance makes Vzz more positive, but uneven p orbitals, which aren't counted, often outweigh it.", "At Mn and Te, a coarser mesh of k-points may change the gradient by up to a quarter, or by 0.04 × 10²¹ V/m² where it is small.", "Where the asymmetry is near 1, Vzz's sign and axis say little."]}, "run_times": {"this_property": ["r²SCAN+rVV10 single point with electric field gradients, 2 runs (40 atoms, spin-polarised): 2.9 min (60 k-points) and 5.7 min (108 k-points) on 16 vCPUs (AMD EPYC).", "r²SCAN+rVV10 single point (40 atoms, 128 k-points, spin-polarised): 12 min on 16 vCPUs (AMD EPYC).", "Together these used 5.4 vCPU-hours."]}}